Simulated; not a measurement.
{"formula": "Li3Tl3ZnBr8", "space_group": "R-3m", "property": "effective masses", "method": {"name": "r²SCAN+rVV10 without spin–orbit coupling or phonons, as the bare bands' conductivity masses, averaged over each edge's carriers at 300 K", "program": "The DFT code and BoltzTraP2 26.3.1", "known_error": "Without spin–orbit coupling, masses in compounds of Tl, Pb, Bi, Po or At can be far off, and in our tests on two lead chalcogenides were about four times the measured ones or more."}, "notes": ["A carrier's mass is the harmonic mean over directions.", "The distance to the next band is the least at one k-point, among the states within 0.1 eV of the edge.", "Spin–orbit coupling on its heavy atoms can change the masses markedly.", "Coordinates of k are in the reciprocal axes of the conventional cell.", "The remaining notes are on the crystal's structure and ground state.", "Without spin–orbit coupling, the gap in r²SCAN+rVV10 of a halide of Tl or Pb is typically about 10% too narrow.", "With spin–orbit coupling a gap in r²SCAN+rVV10 is usually too narrow, so it needn't be nearer the real one than the gap without."], "structure": {"cell": {"a": 7.923, "c": 22.993}, "sites": [["Li", "9d", 0.5, 0, 0.5], ["Tl", "9e", 0.5, 0, 0], ["Zn", "3b", 0, 0, 0.5], ["Br", "6c", 0, 0, 0.2315], ["Br", "18h", 0.161, 0.839, 0.5635]], "relaxed_in": "r²SCAN+rVV10", "starting_structure": "a calculated one from the Alexandria database"}, "values": {"electron_mass_mₑ": 0.44, "electron_masses_by_direction_mₑ": {"in the ab plane": 0.47, "along c": 0.39}, "electron_density_of_states_mass_mₑ": 0.43, "effective_density_of_conduction_states_at_300_K_per_cm3": 7e+18, "conduction_bottom_at": "Γ", "distance_to_the_next_conduction_band_eV": 0.71, "hole_mass_mₑ": 0.69, "hole_masses_by_direction_mₑ": {"in the ab plane": 2.1, "along c": 0.29}, "hole_density_of_states_mass_mₑ": 1.1, "effective_density_of_valence_states_at_300_K_per_cm3": 2.9e+19, "valence_top_at": "zone-boundary point k = (0, 0, 1.5)", "distance_to_the_next_valence_band_eV": 0.58}, "ground_state": {"method": "r²SCAN+rVV10", "program": "dft", "energy_above_hull_meV_per_atom": 65, "magnetic_order": "none"}, "run_times": {"this_property": ["r²SCAN+rVV10 single point with band energies, 5 runs (15 atoms, 25 k-points): from 5 s (bands at 24 k-points) to 19 s (bands at 320 k-points) on 16 vCPUs (Intel Xeon), summing to 70 s.", "r²SCAN+rVV10 single point with band energies (15 atoms, 25 k-points, bands at 12 k-points): 17 s on 4 vCPUs (Intel Xeon).", "BoltzTraP2, band interpolation and Boltzmann transport (15 atoms, 3 bands, 232 irreducible k-points): 11 s on 4 vCPUs (AMD EPYC).", "Together these used 21 vCPU-minutes."]}}